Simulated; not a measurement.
{"formula": "MgGa2SiAs4", "space_group": "I-42m", "property": "point defect", "of": {"defect": "C on As's site"}, "method": {"name": "HSE06 supercell at one k-point, with the atoms held where r²SCAN left them after a search in PBEsol, and corrected for its size", "program": "VASP 6.6.1, with our DFT code for the band gap and the permittivities, and pydefect 0.10.1 for the correction", "known_error": "Only two deep acceptors' levels were checked, which were 0.06 and 0.13 eV deeper than measured; it binds localised holes less deeply than our study in r²SCAN, by up to 2 eV in the widest gaps."}, "notes": ["Charges from +1 to −1 were calculated, in a supercell of 48 atoms whose images lie 10.7 Å apart. There, at one mean-value k-point, away from Γ, VASP relaxed ten defect structures with PBEsol, and then, with r²SCAN, the best at each charge that the defect held. A relaxation stops, often at its first step in the second functional, once it is predicted to gain under 4 meV more in the first or 8 meV in the second, and that gain is counted. One that runs out of steps may have up to 50 meV left. The size correction (after Kumagai and Oba) uses a static permittivity of 12.5.", "Only the nearest neighbours are listed, so longer bonds may be left out.", "The remaining notes are on the crystal's structure and ground state.", "The gap in r²SCAN is typically 20 to 30% too narrow, by our tests."], "caution": "Some of these results are doubtful; see the notes after them.", "structure": {"cell": {"a": 5.769, "c": 11.111}, "sites": [["Mg", "2a", 0, 0, 0], ["Ga", "4d", 0, 0.5, 0.25], ["Si", "2b", 0, 0, 0.5], ["As", "8i", 0.2341, 0.2341, 0.3751]], "relaxed_in": "r²SCAN", "starting_structure": "a calculated one from the Alexandria database"}, "values": {"host_band_gap_eV": 1.55, "stable_charges": [0, -1], "further_charges_may_be_stable": true, "transition_levels": [{"charges": "0/-1", "above_valence_band_eV": null, "below_conduction_band_eV": null}]}, "ground_state": {"method": "r²SCAN", "program": "our DFT code", "energy_above_hull_meV_per_atom": 14, "magnetic_order": "none"}, "notes_on_the_results": {"notes": ["VASP then ran HSE06 on two of the defect's structures and on the perfect cell, with the atoms held. Those are the states that were stable in r²SCAN or might become so, and the hybrid hasn't tested any other charge. The valence-band top is the perfect cell's highest level, moved by r²SCAN's step from its k-point to the true top, and the gap of 1.6 eV is HSE06's by our DFT code.", "A carrier is widely spread in the hybrid. In so small a cell its exchange with itself and the size correction then make its level too deep, so that isn't settled. In our tests such acceptors came out 0.15 to 0.35 eV deeper than measured.", "As the Fermi level rises through the gap, the defect's charge goes from 0 to −1. (0/−1) isn't settled, and came out 0.06 eV above the valence-band top and 1.49 eV below the conduction-band bottom. No positive state was found to be stable in the gap (but no starting structure put a second hole into the first one's distortion).", "Counting from the valence-band top, the study from r²SCAN's energies, in the same gap, has (0/−1) at 0.10 eV. That study's energy at a charge of 0 isn't plain r²SCAN's, whose self-interaction tends to spread a carrier. The trapped hole's energy is taken from its orbital, as calculated in the same structure without that carrier.", "At a charge of −1, it has 1 Si at 1.87 Å, 2 Ga at 2.06 Å and 1 Mg at 2.21 Å, where As had 1 Si at 2.36 Å, 2 Ga at 2.47 Å and 1 Mg at 2.58 Å. At a charge of 0, with one unpaired electron and 60% of the atoms' spin on two As, it has 1 Si at 1.81 Å, 2 Ga at 2.05 Å and 1 Mg at 2.21 Å, where As had 1 Si at 2.36 Å, 2 Ga at 2.47 Å and 1 Mg at 2.58 Å.", "At a charge of 0 a carrier has a wide orbital, which in so small a cell gains up to 0.12 eV too much by exchange with itself, so it may be bound that much less."]}, "run_times": {"this_property": ["Our DFT code, r²SCAN single point (8 atoms, 75 k-points): 7 s on 4 vCPUs (AMD EPYC).", "Our DFT code, HSE06 single point with band energies (8 atoms, 75 k-points, bands at 2 k-points): 46 s on 16 vCPUs (AMD EPYC).", "Our DFT code, r²SCAN single point with band energies (8 atoms, 5×5×5 k-mesh, bands at 4 k-points): 8 s on 4 vCPUs (AMD EPYC).", "Our DFT code, r²SCAN DFPT Γ-point phonons, permittivity and Born charges with their ground state (8 atoms, 147 k-points, 8×8×8 k-mesh for the density and further k-points of its own for the field's response): 46 s on 16 vCPUs (AMD EPYC).", "pydefect, finite-size charge corrections, 14 runs: 2 s each on 4 vCPUs (AMD EPYC), summing to 28 s.", "Its runs, timed or not, include those on the perfect crystal, and the semilocal search for the defect's structures."]}}